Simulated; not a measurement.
{"formula": "LaIrAl11", "space_group": "C2/m", "property": "Bader charges", "method": {"name": "r²SCAN, with Bader's analysis of the density", "program": "our DFT code", "known_error": "In our tests on over 100 crystals, our DFT code's and VASP's mean charges of an element differed by 0.01 e in the median, and by about 0.3 e at most, in perchlorates, where our DFT code's match a calculation with all the electrons."}, "notes": ["Sites are numbered by element in the order of the structure's list, and are given only where an element's atoms differ by 0.05 e or more.", "A Bader charge is not an oxidation state: in a salt it's usually smaller, and in an alloy it also counts how the atoms share the space.", "Our own script averages the atoms' charges, and gives any maximum of the density on a bond between two like atoms of a non-metal or metalloid to those atoms.", "Electrons between the atoms, as in an electride, count as an atom's unless the density has a maximum there.", "The values leave out spin–orbit coupling."], "structure": {"cell": {"a": 5.185, "b": 12.668, "c": 7.233, "beta": 110.4}, "sites": [["La", "2a", 0, 0, 0], ["Ir", "2d", 0, 0.5, 0.5], ["Al", "2c", 0, 0, 0.5], ["Al", "4e", 0.25, 0.25, 0], ["Al", "8j", 0.1114, 0.3893, 0.2321], ["Al", "8j", 0.1837, 0.175, 0.3597]], "relaxed_in": "r²SCAN", "starting_structure": "a calculated one from the Alexandria database"}, "values": {"mean_charges_e": {"La": 1.28, "Ir": -5.11, "Al": 0.35}, "charges_of_unlike_sites_e": {"Al1": 1.08, "Al2": -0.11, "Al3": 0.25, "Al4": 0.49}, "mean_basin_volumes_Å3": {"La": 22.1, "Ir": 38.0, "Al": 14.8}}, "ground_state": {"method": "r²SCAN", "program": "our DFT code", "energy_above_hull_meV_per_atom": 42, "magnetic_order": "none"}, "run_times": {"this_property": ["Our DFT code, r²SCAN single point with Bader charges (13 atoms, 450 k-points): 25 s on 16 vCPUs (AMD EPYC)."]}}